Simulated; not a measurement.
{"formula": "BaH2SiP4O14", "space_group": "P-1", "property": "orbital make-up of the electronic states", "method": {"name": "r²SCAN, with Löwdin's projections of the states", "program": "our DFT code", "known_error": "In our tests on 61 crystals, our DFT code and VASP agreed within 0.05 eV on a centre and 1 point on a share nine times in ten, but another choice of orbitals often changes a share by 10 to 60% of itself, and typically moves a centre by 0.1 eV, or by 0.3 for an early metal's d and 0.7 for a metal's p."}, "notes": ["Our DFT code projects the states on free atoms' orbitals, made orthogonal by Löwdin's method, and our own script averages over energy, so counts and shares are approximate.", "A shell's centre is the mean energy of the middle 80% of its filled states, over all its element's atoms, and its marks are the means around their 10% and 90% points. Its count includes its share of the bonds, so a formally empty shell has one too.", "What a shell has below the lowest energy that is counted, as in the 2s bands of N, O and F, is left out, so its count can be short.", "Energies are from the valence-band top, and states are counted down to −12 eV, or −17 for Ba 5p. A shell may have gaps between its marks, so its centre is a mean and needn't be a level. Weight in a distant band can pull a mark far out, and the centre too.", "The shares of the highest filled and the lowest empty state are means over any states that are degenerate with them. Those within 0.3 eV can differ, since a flatter band nearby can outweigh that state.", "The empty d shell of Ba is projected on for the shares, and not for the counts.", "The d shell of Ba is wide enough to take in part of the neighbours' states, so its weight in the filled states can be too high.", "These states are calculated without spin–orbit coupling, which would split Ba 5p.", "The remaining notes are on the crystal's structure and ground state.", "The gap in r²SCAN is typically 20 to 30% too narrow, by our tests."], "caution": "Some of these results are doubtful; see the notes after them.", "values": {"filled_shells": {"Ba 5p": {"electrons_per_atom": 6.0, "centre_eV": -9.75, "lower_mark_eV": -10.0, "upper_mark_eV": -8.6}, "H 1s": {"electrons_per_atom": 0.4, "centre_eV": -7.5, "lower_mark_eV": -9.3, "upper_mark_eV": -3.9}, "Si 3p": {"electrons_per_atom": 1.0, "centre_eV": -6.91, "lower_mark_eV": -9.2, "upper_mark_eV": -3.7}, "P 3p": {"electrons_per_atom": 1.1, "centre_eV": -5.45, "lower_mark_eV": -8.9, "upper_mark_eV": -2.1}, "O 2p": {"electrons_per_atom": 5.1, "centre_eV": -2.83, "lower_mark_eV": -7.6, "upper_mark_eV": -0.4}}, "shares_within_0.3_eV_of_the_valence_band_top_percent": {"O 2p": 97, "the rest": 2}, "shares_within_0.3_eV_of_the_conduction_band_bottom_percent": {"Ba 5d": 10, "H 1s": 6, "O 2p": 4, "P 3p": 1, "the rest": 79}, "shares_of_the_highest_filled_state_percent": {"O 2p": 98, "the rest": 1}, "shares_of_the_lowest_empty_state_percent": {"Ba 5d": 7, "H 1s": 6, "O 2p": 3, "the rest": 84}}, "structure": {"cell": {"a": 4.614, "b": 6.613, "c": 9.024, "alpha": 75.14, "beta": 85.55, "gamma": 75.82}, "sites": [["Ba", "1a", 0, 0, 0], ["H", "2i", 0.4582, 0.4583, 0.1693], ["Si", "1b", 0, 0, 0.5], ["P", "2i", 0.0954, 0.5614, 0.7376], ["P", "2i", 0.4138, 0.1687, 0.6651], ["O", "2i", 0.0736, 0.2285, 0.3642], ["O", "2i", 0.1137, 0.5613, 0.1658], ["O", "2i", 0.1491, 0.0743, 0.6483], ["O", "2i", 0.2884, 0.4258, 0.6267], ["O", "2i", 0.3206, 0.6118, 0.8349], ["O", "2i", 0.3542, 0.8524, 0.4616], ["O", "2i", 0.4871, 0.9093, 0.172]], "relaxed_in": "r²SCAN", "starting_structure": "a measured one from the Crystallography Open Database"}, "ground_state": {"method": "r²SCAN", "program": "our DFT code", "energy_above_hull_meV_per_atom": 0, "magnetic_order": "none"}, "notes_on_the_results": {"notes": ["The highest energy at which Ba 5p holds most of the states is −9.59 eV, with no empty range between that and the next filled states.", "The rest of the states lies in shells that aren't named, such as most elements' outer s, or in no orbital, as between the atoms. At the conduction-band bottom it is so large that the named shells are a poor description. Most metals' empty p shells aren't projected on, so their neighbours' counts and shares take in part of that weight."]}, "run_times": {"this_property": ["Our DFT code, r²SCAN single point with density of states, 2 runs (22 atoms, 72 k-points, 819-point k-mesh for the density of states): 51 to 52 s each on 16 vCPUs (AMD EPYC).", "Of these, the runs added for the analysis of the shells (methods run: r²SCAN) used 14 vCPU-minutes.", "Of these, the runs added for the analysis of the band edges (methods run: r²SCAN) used 14 vCPU-minutes.", "A calculation may also rest on runs that weren't added for it."]}}